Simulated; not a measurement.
{"material": "amorphous Al₅₄La₄₆ oxide", "family": "amorphous high-κ oxides", "design": {"base": "Al", "second": "La", "second_percent": 46, "third": null, "third_percent": 0, "fourth": null, "fourth_percent": 0, "nitrogen": 0}, "nominal_atomic_percent": {"Al": 21.6, "La": 18.4, "O": 60.0}, "method": "One cell of this glass, which learned potentials quenched from the melt and DFT then relaxed. One cell's values scatter about the glass's. Springs kept the hot anions from pairing. So fast a quench leaves more disorder than a real glass has, and the composition may really crystallise or unmix. VASP then calculated the cells in r²SCAN+rVV10 at one k-point, without spin. A cell counts as relaxed if no force is over 0.15 eV/Å. A learned potential proposes how the ions follow a strain or a field, and directions in which it slides are pinned. That can leave one cell's modulus a fifth too high. The moduli are Voigt's averages, an upper bound. Neighbours are counted within 1.32 times the cation's usual distance to its three nearest anions, and their means are over the cations. The mean bond length averages each kind of bond's median. The formation energy is from the elements' crystals and molecules, whose runs had their own cutoff and k-meshes, with no correction. The electrons' responses are plain r²SCAN's. The spectrum is of independent electrons on a finer mesh, with the empty bands raised by HSE06's shift. Tauc's line is fitted where α is 30,000 to 200,000 per cm, and no gap is given where it ends well below the cells' lowest transitions. The index is at 633 nm, from ε∞ in a finite field, with that spectrum's dispersion.", "check_against_measurements": {"summary": "Against measurements on dense films and bulk glasses of oxides and oxynitrides, this method's mean error, and its root-mean-square error in a change, were: density 1% low and 5% (45 cases); Young's modulus 18% low and 21% (29 cases); index 1% high and 3% (34 cases); dielectric constant κ 3% low and 37% (76 cases); Tauc gap 13% low and 23% (31 cases, and 1 with no value). Over amorphous materials of all sorts, they were 1% high and 2% for 50 bond lengths, and 1% high and 13% for 53 coordination numbers. No formation energy or thermal conductivity was compared.", "properties": {"density": {"bar": "met", "least_change_taken_as_resolved": "12%"}, "Young's modulus": {"bar": "missed, with an error in a change of 21% (23% among films), against a bar of 11% and 64% for predicting no change", "least_change_taken_as_resolved": "26%"}, "refractive index": {"bar": "missed, with an error in a change of 4.1% among films, against a bar of 3.5% and 19% for predicting no change", "least_change_taken_as_resolved": "7%"}, "dielectric constant κ": {"bar": "missed, with an error in a change of 37% (45% among films), against a bar of 15% and 90% for predicting no change", "least_change_taken_as_resolved": "57%"}, "Tauc gap": {"bar": "missed, with an error in a change of 23%, against a bar of 9% and 39% for predicting no change", "least_change_taken_as_resolved": "26%"}, "mean bond length": {"bar": "missed, with an error in a change of 2.7% among films, against a bar of 2% and 22% for predicting no change", "least_change_taken_as_resolved": "4%"}, "mean coordination number": {"bar": "missed, with an error in a change of 13% (15% among films), against a bar of 10% and 69% for predicting no change", "least_change_taken_as_resolved": "17%"}}}, "known_limit": "In the comparison with measurements, five of nine films with much La or Zr had a calculated κ of 1.6 to 1.8 times the measured one, though two of LaLuO₃ had a third too little. So a rise in κ that comes from adding either may not be real.", "atoms_in_the_cell": {"Al": 22, "La": 18, "O": 60}, "density_g_per_cm3": 4.896, "youngs_modulus_gpa": 104.441, "mean_coordination": 5.625, "mean_bond_length_angstrom": 2.182, "formation_energy_ev_per_atom": -3.471, "static_dielectric_constant": 16.72, "refractive_index": 1.884, "tauc_gap_ev": 5.676, "bulk_modulus_gpa": 93.482, "shear_modulus_gpa": 39.748, "electronic_dielectric_constant": 3.47, "hse06_gap_between_levels_at_gamma_ev": 5.174, "failures": [], "structure_from_the_learned_potential": {"cubic_cell_side_angstrom": 11.129, "positions_angstrom": {"Al": [[7.88, 3.738, 1.413], [1.981, 5.28, 10.481], [3.676, 10.521, 8.593], [3.347, 2.628, 3.444], [10.555, 10.876, 6.11], [4.532, 10.048, 0.656], [5.02, 8.071, 9.874], [2.385, 0.817, 1.006], [8.582, 2.035, 3.593], [4.236, 10.586, 3.868], [7.952, 3.24, 9.712], [8.419, 7.424, 5.195], [1.04, 6.033, 2.838], [2.039, 9.045, 10.812], [11.061, 7.742, 7.008], [1.123, 10.442, 8.078], [7.252, 5.878, 10.906], [9.156, 6.248, 2.283], [8.936, 10.349, 3.725], [7.259, 10.082, 10.055], [2.333, 7.35, 8.651], [9.203, 0.72, 8.376]], "La": [[3.448, 1.189, 6.266], [6.826, 9.764, 6.828], [9.988, 0.059, 0.436], [0.803, 9.199, 2.892], [3.368, 8.169, 5.553], [6.703, 8.385, 2.362], [0.189, 2.534, 4.767], [6.0, 1.268, 1.916], [5.962, 4.874, 4.357], [4.248, 5.788, 1.277], [7.108, 2.329, 6.685], [0.821, 2.39, 8.851], [0.325, 3.414, 1.385], [9.6, 5.031, 7.465], [2.401, 4.799, 6.505], [10.209, 7.645, 10.633], [4.39, 2.474, 9.643], [5.902, 5.866, 7.74]], "O": [[10.744, 6.976, 2.239], [8.829, 9.438, 10.492], [2.129, 1.902, 2.393], [4.377, 1.201, 3.772], [0.403, 9.274, 0.459], [11.096, 9.474, 6.956], [10.4, 7.002, 8.463], [4.967, 0.434, 8.004], [9.396, 9.736, 2.181], [1.803, 5.428, 1.337], [7.188, 7.454, 6.489], [5.322, 6.821, 3.132], [1.407, 8.942, 9.121], [2.339, 7.221, 10.62], [7.665, 0.282, 9.003], [7.313, 3.058, 2.921], [9.974, 1.875, 2.546], [4.43, 5.945, 5.937], [5.011, 8.234, 0.592], [9.326, 4.623, 1.698], [4.089, 7.626, 8.357], [2.642, 10.114, 1.1], [0.571, 4.538, 3.615], [6.322, 10.597, 0.307], [8.302, 5.015, 9.765], [2.507, 2.894, 4.961], [6.544, 4.745, 0.913], [3.446, 4.258, 10.726], [3.854, 9.595, 10.087], [10.73, 0.185, 9.017], [2.165, 5.576, 8.715], [2.981, 2.914, 7.857], [0.902, 1.31, 0.179], [5.28, 2.957, 5.773], [2.788, 9.993, 7.152], [1.914, 7.28, 3.702], [5.847, 6.46, 10.066], [7.496, 4.652, 6.498], [4.084, 0.973, 0.476], [9.004, 2.595, 5.166], [9.986, 6.993, 5.834], [4.366, 3.894, 2.837], [0.731, 0.817, 6.658], [6.353, 8.961, 9.061], [1.635, 7.269, 6.895], [2.62, 10.028, 4.136], [7.721, 0.489, 3.562], [6.414, 3.262, 8.856], [8.197, 6.951, 0.868], [8.149, 9.104, 4.676], [8.129, 6.533, 3.679], [2.327, 0.483, 8.993], [7.991, 2.482, 0.183], [5.077, 10.174, 2.418], [9.177, 2.527, 8.595], [5.096, 9.971, 5.285], [0.503, 4.26, 10.34], [8.946, 0.169, 6.716], [0.268, 3.79, 6.843], [10.517, 10.766, 4.394]]}}, "structure_relaxed_by_dft": {"cubic_cell_side_angstrom": 11.12, "positions_angstrom": {"Al": [[7.889, 3.733, 1.413], [1.975, 5.275, 10.477], [3.696, 10.489, 8.565], [3.332, 2.626, 3.433], [10.549, 10.853, 6.101], [4.539, 10.071, 0.652], [5.021, 8.078, 9.874], [2.368, 0.824, 1.009], [8.568, 2.03, 3.594], [4.225, 10.554, 3.852], [7.945, 3.227, 9.711], [8.412, 7.411, 5.203], [1.033, 6.021, 2.834], [2.047, 9.043, 10.809], [11.05, 7.725, 7.023], [1.132, 10.428, 8.067], [7.248, 5.881, 10.906], [9.146, 6.256, 2.286], [8.928, 10.339, 3.724], [7.234, 10.127, 10.039], [2.34, 7.347, 8.647], [9.203, 0.719, 8.368]], "La": [[3.427, 1.162, 6.249], [6.818, 9.758, 6.817], [9.95, 0.089, 0.476], [0.807, 9.181, 2.894], [3.379, 8.128, 5.519], [6.693, 8.387, 2.391], [0.188, 2.514, 4.759], [5.96, 1.304, 1.956], [5.97, 4.848, 4.343], [4.239, 5.787, 1.274], [7.103, 2.307, 6.696], [0.825, 2.389, 8.837], [0.318, 3.415, 1.373], [9.574, 5.012, 7.468], [2.393, 4.786, 6.506], [10.183, 7.687, 10.64], [4.378, 2.449, 9.628], [5.896, 5.861, 7.755]], "O": [[10.737, 6.98, 2.25], [8.807, 9.486, 10.475], [2.095, 1.905, 2.399], [4.329, 1.179, 3.767], [0.413, 9.293, 0.469], [11.085, 9.455, 6.953], [10.38, 6.995, 8.479], [4.984, 0.41, 7.943], [9.366, 9.712, 2.176], [1.79, 5.426, 1.322], [7.178, 7.453, 6.492], [5.304, 6.806, 3.143], [1.412, 8.93, 9.12], [2.371, 7.219, 10.623], [7.647, 0.327, 8.978], [7.317, 3.067, 2.923], [9.95, 1.865, 2.528], [4.434, 5.898, 5.942], [5.03, 8.252, 0.598], [9.324, 4.638, 1.684], [4.095, 7.632, 8.354], [2.652, 10.115, 1.102], [0.566, 4.522, 3.597], [6.301, 10.663, 0.294], [8.279, 5.007, 9.754], [2.506, 2.911, 4.951], [6.549, 4.745, 0.925], [3.442, 4.24, 10.713], [3.856, 9.603, 10.083], [10.738, 0.191, 8.992], [2.161, 5.577, 8.718], [2.993, 2.915, 7.84], [0.892, 1.319, 0.174], [5.304, 2.891, 5.718], [2.788, 9.964, 7.137], [1.937, 7.253, 3.69], [5.845, 6.468, 10.069], [7.474, 4.648, 6.492], [4.063, 0.994, 0.486], [8.998, 2.588, 5.165], [9.978, 6.975, 5.843], [4.387, 3.85, 2.801], [0.752, 0.8, 6.633], [6.341, 8.984, 9.057], [1.635, 7.26, 6.893], [2.608, 10.007, 4.138], [7.709, 0.486, 3.559], [6.399, 3.258, 8.865], [8.182, 6.964, 0.876], [8.159, 9.09, 4.679], [8.119, 6.516, 3.689], [2.353, 0.479, 8.967], [8.011, 2.463, 0.191], [5.077, 10.178, 2.407], [9.173, 2.532, 8.588], [5.103, 9.919, 5.249], [0.5, 4.243, 10.327], [8.942, 0.162, 6.707], [0.259, 3.775, 6.835], [10.516, 10.759, 4.38]]}}, "run_times": ["melt and quench on the learned potential PET-MAD-S 1.6 (with VASP's single points, to correct its pressure), 6 runs (100 atoms): 3,778 to 7,904 s each on 4 vCPUs (AMD EPYC, Intel Xeon).", "r²SCAN+rVV10 relaxation in VASP, 6 runs (100 atoms): 300 to 2,485 s each on 16 vCPUs (AMD EPYC, Intel Xeon).", "r²SCAN response to a field in VASP, 4 runs (100 atoms): 2,413 to 3,812 s each on 16 vCPUs (AMD EPYC).", "r²SCAN+rVV10 force constants in VASP, 4 runs (100 atoms): 743 to 1,813 s each on 16 vCPUs (AMD EPYC, Intel Xeon).", "r²SCAN+rVV10 elastic constants in VASP, 6 runs (100 atoms): 1,169 to 2,961 s each on 16 vCPUs (AMD EPYC, Intel Xeon).", "HSE06 levels in VASP, 4 runs (100 atoms): 340 to 462 s each on 16 vCPUs (AMD EPYC, Intel Xeon).", "r²SCAN optical spectrum in VASP, 4 runs (100 atoms): 1,142 to 1,576 s each on 16 vCPUs (AMD EPYC, Intel Xeon).", "r²SCAN response to a field in VASP (again, by damped steps, as the Born charges had missed their sum rule) (100 atoms): 3,593 s on 16 vCPUs (AMD EPYC)."]}